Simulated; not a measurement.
{"formula": "Pb4Hf2Sb2O13", "space_group": "Imm2", "property": "Mössbauer parameters", "of": {"nucleus": "121Sb"}, "method": {"name": "r²SCAN", "program": "dft", "known_error": "In our tests its isomer shifts missed 16 measured ones by 0.5 mm/s on average, and its quadrupole couplings missed 83 measured ones of various elements, three of them Sb's, by 10% in the median."}, "notes": ["The parameters are for atoms at rest. Velocities are for the γ ray of 37.13 keV. The coupling is eQVzz, for the ground level's tabulated quadrupole moment Q of −543 mb (Stone, IAEA, INDC(NDS)-0833, 2021).", "The isomer shift is against InSb, from the density at the nucleus by a straight line that is fitted to the measured shifts of 16 sites. In our tests that line put InSb itself at +0.47 mm/s, and not at zero. How well it ranks similar crystals hasn't been tested.", "Spin–orbit coupling is left out, which can move the gradients at and beside Pb, Hf and Sb. In our tests it moved some heavy elements' by next to nothing, and Bi's in Bi₂Se₃ by over half.", "The remaining notes are on the crystal's structure and ground state.", "The gap in r²SCAN is typically 20 to 30% too narrow, by our tests.", "With spin–orbit coupling a gap in r²SCAN is usually too narrow, so it needn't be nearer the real one than the gap without."], "values": {"sites": {"Sb": {"isomer_shift_mm_per_s": 8.44, "quadrupole_coupling_mm_per_s": -3.44, "Vzz_1e21_V_per_m2": 7.84, "asymmetry": 0.12, "Vzz_axis": "towards a neighbouring O"}}}, "structure": {"cell": {"a": 7.527, "b": 7.56, "c": 10.646}, "sites": [["Pb", "4c", 0.2468, 0, 0], ["Pb", "4d", 0, 0.2513, 0.2533], ["Hf", "4d", 0, 0.2515, 0.7524], ["Sb", "4c", 0.2507, 0, 0.5022], ["O", "2a", 0, 0, 0.1311], ["O", "2a", 0, 0, 0.435], ["O", "2a", 0, 0, 0.8356], ["O", "2b", 0, 0.5, 0.0674], ["O", "2b", 0, 0.5, 0.6779], ["O", "8e", 0.2014, 0.3127, 0.8785], ["O", "8e", 0.2039, 0.1892, 0.626]], "relaxed_in": "r²SCAN", "starting_structure": "a calculated one from the Materials Project"}, "ground_state": {"method": "r²SCAN", "program": "dft", "energy_above_hull_meV_per_atom": 0, "magnetic_order": "none"}, "notes_on_the_results": {"notes": ["By Löwdin's projections, Sb's valence shell holds 0.98 s and 1.76 p electrons, of which the p orbital along the axis of Vzz holds 0.58 electrons, and the two across it 0.59 each on average. These counts move charge from anions to cations, so they compare only between sites with like neighbours, and to about 0.03 electron. In our tests an imbalance of under 0.2 electron followed the gradient poorly. In a few test crystals an s electron was worth about −19 mm/s of shift, and a p electron +1."]}, "run_times": {"this_property": ["r²SCAN single point with electric field gradients (21 atoms, 5×5×5 k-mesh): 54 s on 4 vCPUs (Intel Xeon).", "r²SCAN single point (21 atoms, 5×5×5 k-mesh): 70 s on 4 vCPUs (Intel Xeon).", "Together these used 8.3 vCPU-minutes."]}}